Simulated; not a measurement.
{"series": "Wet etching by peracetic acid, as an oxidant, with 3 further water molecules: Si–SiH₃, with OH or SiH₃ on the centre", "what_changes": "the number of SiH₃ groups on the centre", "about": "These values are gathered from the members' own records, and the series may have further members that aren't given here. A pair of members is compared in the methods that have both. The methods disagree on it if two put it in opposite orders, each by more than any stated margin, and it's otherwise too close to tell if one is within that margin. Signs are counted likewise. A percentage is null where the mean size is within the margin. Agreement between methods doesn't show that they're right.", "quantities": [{"quantity": "the free-energy barrier at 25 °C, in kJ/mol, as the largest rise from the separate reactants, their complex or an intermediate", "methods_and_checks": ["Each cluster is a free molecule, whose name gives the bond that breaks after a dash, or as atoms 1 and 2 of its SMILES, and one step's rate isn't a film's etch rate. The functionals' values are def2-TZVPD single points by PySCF 2.15.1, in SMD water unless another continuum is named, on B3LYP-D4's structures, which a learned potential proposed, and with B3LYP-D4's vibrations. Any CCSD(T) is Psi4 1.11's DLPNO, with MP2's correction to the basis limit and ωB97M-V's solvation. The separate reactants are the cluster alone, and the etchant with its waters, each at 1 mol/L but for water, which is pure. Every method's barrier is along the path whose top is the lowest found by ωB97M-V, though it may start from a minimum beside that path, and every method's highest free energy is on that same path, which needn't be the lowest by the other methods. These calculations missed their check against measurements. ωB97M-V's barriers are 13 kJ/mol (17%) off on average for molecules in water, and order 49 of 53 clearly different pairs rightly, but its differences are about as far off as the measured ones are large. Against films' etch rates it's 27 kJ/mol (30%) off for Si, Ge and their compounds, and 44 (54%) too low for metals' oxides. It orders only 24 of 35 clear pairs of films rightly, and wrongly makes nitride faster than silica in dilute HF, and Ge slower than Si in H₂O₂.", "In our oxidations by peroxides, ωB97M-V is on average 14 kJ/mol (about 12% of the barrier) above CCSD(T) at 100 highest saddles whose O–O is over 1.7 Å, by up to 49, but on average level with it at 292 shorter ones. So a barrier with a long O–O is probably too high, and its choice between two mechanisms with unlike O–O lengths is unreliable.", "The products' complex is the lowest oxidised form that was found, which may lie further steps beyond the last saddle."], "members": [{"member": "Si(OH)₃–SiH₃", "note": "Oxidation in several steps.", "ωB97M-V": 83.9, "PBE0-D3(BJ)": 82.4, "r²SCAN-D4": 75.1, "LC-ωPBE-D3(BJ)": 92.2, "CCSD(T)": 94.6, "ωB97M-V in C-PCM": 87.0}, {"member": "Si(SiH₃)(OH)₂–SiH₃", "note": "Oxidation in several steps.", "ωB97M-V": 76.2, "PBE0-D3(BJ)": 70.4, "r²SCAN-D4": 56.8, "LC-ωPBE-D3(BJ)": 94.9, "CCSD(T)": 80.5, "ωB97M-V in C-PCM": 86.0}, {"member": "Si(SiH₃)₂(OH)–SiH₃", "note": "Oxidation in several steps.", "ωB97M-V": 87.3, "PBE0-D3(BJ)": 85.9, "LC-ωPBE-D3(BJ)": 104.7, "CCSD(T)": 98.8, "ωB97M-V in C-PCM": 94.8}, {"member": "Si(SiH₃)₃–SiH₃", "note": "Oxidation in one step.", "ωB97M-V": 108.0, "PBE0-D3(BJ)": 96.6, "r²SCAN-D4": 69.3, "LC-ωPBE-D3(BJ)": 126.6, "ωB97M-V in C-PCM": 127.4}]}, {"quantity": "the path's highest free energy above the separate reactants at 25 °C, in kJ/mol", "methods_and_checks": ["Each cluster is a free molecule, whose name gives the bond that breaks after a dash, or as atoms 1 and 2 of its SMILES, and one step's rate isn't a film's etch rate. The functionals' values are def2-TZVPD single points by PySCF 2.15.1, in SMD water unless another continuum is named, on B3LYP-D4's structures, which a learned potential proposed, and with B3LYP-D4's vibrations. Any CCSD(T) is Psi4 1.11's DLPNO, with MP2's correction to the basis limit and ωB97M-V's solvation. The separate reactants are the cluster alone, and the etchant with its waters, each at 1 mol/L but for water, which is pure. Every method's barrier is along the path whose top is the lowest found by ωB97M-V, though it may start from a minimum beside that path, and every method's highest free energy is on that same path, which needn't be the lowest by the other methods. These calculations missed their check against measurements. ωB97M-V's barriers are 13 kJ/mol (17%) off on average for molecules in water, and order 49 of 53 clearly different pairs rightly, but its differences are about as far off as the measured ones are large. Against films' etch rates it's 27 kJ/mol (30%) off for Si, Ge and their compounds, and 44 (54%) too low for metals' oxides. It orders only 24 of 35 clear pairs of films rightly, and wrongly makes nitride faster than silica in dilute HF, and Ge slower than Si in H₂O₂.", "In our oxidations by peroxides, ωB97M-V is on average 14 kJ/mol (about 12% of the barrier) above CCSD(T) at 100 highest saddles whose O–O is over 1.7 Å, by up to 49, but on average level with it at 292 shorter ones. So a barrier with a long O–O is probably too high, and its choice between two mechanisms with unlike O–O lengths is unreliable.", "The products' complex is the lowest oxidised form that was found, which may lie further steps beyond the last saddle."], "members": [{"member": "Si(OH)₃–SiH₃", "ωB97M-V": 83.9, "PBE0-D3(BJ)": 82.4, "r²SCAN-D4": 75.1, "LC-ωPBE-D3(BJ)": 92.2, "CCSD(T)": 94.6, "ωB97M-V in C-PCM": 87.0}, {"member": "Si(SiH₃)(OH)₂–SiH₃", "ωB97M-V": 76.2, "PBE0-D3(BJ)": 70.4, "r²SCAN-D4": 56.8, "LC-ωPBE-D3(BJ)": 94.9, "CCSD(T)": 80.5, "ωB97M-V in C-PCM": 86.0}, {"member": "Si(SiH₃)₂(OH)–SiH₃", "ωB97M-V": 87.3, "PBE0-D3(BJ)": 85.9, "LC-ωPBE-D3(BJ)": 104.7, "CCSD(T)": 98.8, "ωB97M-V in C-PCM": 94.8}, {"member": "Si(SiH₃)₃–SiH₃", "ωB97M-V": 108.0, "PBE0-D3(BJ)": 96.6, "r²SCAN-D4": 69.3, "LC-ωPBE-D3(BJ)": 126.6, "ωB97M-V in C-PCM": 127.4}]}, {"quantity": "the free energy of the whole reaction with the neutral reagent, between separate molecules with no explicit water at 25 °C, in kJ/mol", "methods_and_checks": ["Each cluster is a free molecule, whose name gives the bond that breaks after a dash, or as atoms 1 and 2 of its SMILES, and one step's rate isn't a film's etch rate. The functionals' values are def2-TZVPD single points by PySCF 2.15.1, in SMD water unless another continuum is named, on B3LYP-D4's structures, which a learned potential proposed, and with B3LYP-D4's vibrations. Any CCSD(T) is Psi4 1.11's DLPNO, with MP2's correction to the basis limit and ωB97M-V's solvation. The separate reactants are the cluster alone, and the etchant with its waters, each at 1 mol/L but for water, which is pure.", "Against eight measured equilibria, ωB97M-V's net reactions are 28 kJ/mol (109%) too favourable for the four in which HF replaces a borate's OH, and 6 (47%) off on average for the rest."], "members": [{"member": "Si(OH)₃–SiH₃", "ωB97M-V": -550.3, "PBE0-D3(BJ)": -522.1, "r²SCAN-D4": -530.3, "LC-ωPBE-D3(BJ)": -539.9, "CCSD(T)": -558.4, "ωB97M-V in C-PCM": -550.5}, {"member": "Si(SiH₃)(OH)₂–SiH₃", "ωB97M-V": -549.5, "PBE0-D3(BJ)": -520.1, "r²SCAN-D4": -528.8, "LC-ωPBE-D3(BJ)": -538.7, "CCSD(T)": -556.6, "ωB97M-V in C-PCM": -550.0}, {"member": "Si(SiH₃)₂(OH)–SiH₃", "ωB97M-V": -520.6, "PBE0-D3(BJ)": -490.3, "r²SCAN-D4": -497.4, "LC-ωPBE-D3(BJ)": -510.2, "CCSD(T)": -526.4, "ωB97M-V in C-PCM": -520.9}, {"member": "Si(SiH₃)₃–SiH₃", "ωB97M-V": -468.3, "PBE0-D3(BJ)": -439.6, "r²SCAN-D4": -445.5, "LC-ωPBE-D3(BJ)": -458.2, "CCSD(T)": -472.4, "ωB97M-V in C-PCM": -468.4}], "agreement": {"margin": 4.0, "all methods": {"on_each_member's_sign": {"agree": 4, "disagree": 0}, "on_each_pair's_order": {"agree": 5, "disagree": 0, "too_close_to_tell": 1}}, "PBE0-D3(BJ) against ωB97M-V": {"on_each_member's_sign": {"agree": 4, "disagree": 0}, "on_each_pair's_order": {"agree": 5, "disagree": 0, "too_close_to_tell": 1}, "mean_difference": 29.1, "mean_absolute_difference_as_percent_of_the_mean_size": 5.6, "mean_absolute_difference_in_changes_between_members_as_percent_of_their_mean_size": 2.5}, "r²SCAN-D4 against ωB97M-V": {"on_each_member's_sign": {"agree": 4, "disagree": 0}, "on_each_pair's_order": {"agree": 5, "disagree": 0, "too_close_to_tell": 1}, "mean_difference": 21.7, "mean_absolute_difference_as_percent_of_the_mean_size": 4.2, "mean_absolute_difference_in_changes_between_members_as_percent_of_their_mean_size": 4.3}, "LC-ωPBE-D3(BJ) against ωB97M-V": {"on_each_member's_sign": {"agree": 4, "disagree": 0}, "on_each_pair's_order": {"agree": 5, "disagree": 0, "too_close_to_tell": 1}, "mean_difference": 10.4, "mean_absolute_difference_as_percent_of_the_mean_size": 2.0, "mean_absolute_difference_in_changes_between_members_as_percent_of_their_mean_size": 0.8}, "CCSD(T) against ωB97M-V": {"on_each_member's_sign": {"agree": 4, "disagree": 0}, "on_each_pair's_order": {"agree": 5, "disagree": 0, "too_close_to_tell": 1}, "mean_difference": -6.27, "mean_absolute_difference_as_percent_of_the_mean_size": 1.2, "mean_absolute_difference_in_changes_between_members_as_percent_of_their_mean_size": 4.8}, "ωB97M-V in C-PCM against ωB97M-V": {"on_each_member's_sign": {"agree": 4, "disagree": 0}, "on_each_pair's_order": {"agree": 5, "disagree": 0, "too_close_to_tell": 1}, "mean_difference": -0.275, "mean_absolute_difference_as_percent_of_the_mean_size": 0.1, "mean_absolute_difference_in_changes_between_members_as_percent_of_their_mean_size": 0.5}}}]}